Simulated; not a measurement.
{"material": "amorphous SiO₂/largely crystalline HfO₂ with an oxide layer of 50% Sc and 50% Sr", "family": "dipole layers between amorphous silica and largely crystalline hafnia", "design": {"dopant": "Sr", "codopant": "Sc", "share": 50}, "added_cations_1e14_per_cm2": {"Sc": 3.63, "Sr": 3.63}, "method": "Learned potentials made this structure. NEP89 quenched the two films, and PET-MAD relaxed them, and then, with every mass set to 25 u, melted the middle of the stack at 5000 K, held it at 3200 K for 4.5 ps, cooled it to 1400 K in 9 ps and then to 100 K, and relaxed it. r²SCAN at 500 eV (PAW, Γ point, dipole correction) then relaxed it for up to 12 steps, towards 0.12 eV/Å. Atoms tagged 0 stayed where the potentials put them, and those tagged 2 moved as one body. The undoped stacks' and crystalline oxides' values were calculated beforehand in the DFT code, with the same PAW files. A threshold shift is the vacuum step of a blank, which is the same stack with a layer of HfO₂, less this stack's.", "check_against_measurements": "This method missed its check: for six elements, differences between mean shifts were 0.32 V off, where 0.25 was allowed and predicting no change gives 0.44. That supports a large change's direction, and not its size. The other quantities are unchecked. Measured with Sc alone, in other stacks: −0.05 V for a whole film of its oxide, with fixed charge taken out (Adachi et al., ECS Transactions 11(4), 157, 2007). Measured with Sr alone, in other stacks: the most negative of five caps of unknown dose (Kirsch et al., Applied Physics Letters, 2008), whose shifts were 0.25 to 0.6 V in size (Sivasubramani et al., VLSI Symposium 2007).", "limits": "There is no silicon channel, gate metal or fixed charge, and the layer was put at the interface by hand. The potentials have no explicit long-range electrostatics. PET-MAD's energies favour large dipoles more than r²SCAN's do, so it probably exaggerates differences between layers. The slab's free faces can set its gap. The melt's height is fixed by an assumed volume for each oxide, which the added thickness mostly repeats.", "note": "This is one small glass. Its step scatters from glass to glass by 0.6 to 1.2 V, depending on the layer, so only the mean of many is a prediction. A state's shares are as the DFT code divides it among the atoms, and another division would give other shares.", "zero_of_the_shifts": "The blank only adds HfO₂ to HfO₂, which should shift nothing, yet its vacuum step lies 0.26 ± 0.05 V from that of the stack with no layer, for an unknown cause. So the zero of these shifts is unsure by about that much, and those from the blank were mostly more negative than the measured ones.", "threshold_shift_of_all_cells_V": {"mean": -0.715, "standard_error": 0.079, "cells": 128, "mean_from_the_stack_with_no_layer": -0.45}, "r2SCAN": {"vacuum_step_hafnia_less_silica_eV": -1.6, "slab_gap_eV": 3.803, "highest_filled_state_shares": {"O": 0.93, "Si": 0.02, "Hf": 0.0, "Sr": 0.0, "Sc": 0.04}, "lowest_empty_state_shares": {"O": 0.18, "Si": 0.02, "Hf": 0.02, "Sr": 0.01, "Sc": 0.77}, "threshold_shift_V": 0.1, "largest_force_left_eV_per_angstrom": 0.088, "dopants": {"Sc": {"effective_coordination_number": 5.01, "oxygen_bond_angstrom": 2.097, "share_of_its_oxygens_on_Si": 0.76, "share_of_its_oxygens_on_Hf": 0.29}, "Sr": {"effective_coordination_number": 5.58, "oxygen_bond_angstrom": 2.58, "share_of_its_oxygens_on_Si": 0.81, "share_of_its_oxygens_on_Hf": 0.24}}, "Si_O_Si_bridges": 38, "oxygens_on_one_Si": 20, "O_O_bonds": 0}, "structure_from_the_learned_potentials": {"cell_angstrom": [10.5, 10.5, 29.0], "elements": "O Si O O O O Si O O O Si O O O Si O O Si O Si O Si O O O Si O Si Si O Si Si O O O O Si O O O O O Si O O O O O Si Si Si Si O O O O O O O O Si O O Si Si Si O O Si O Si O O Hf O Hf Hf Hf Hf O Hf O Hf Hf O O Hf O Hf O Hf O Hf O O Hf O O O Hf O Hf O O O O O O O O O O Hf O O O O O O O O O O O Hf Hf Hf O Hf O O Hf O O O O Hf O Hf O Hf O O O O O Sr O O O O Sr O O Sr Sc O Sc Sr Sc O Sc", "tags": "010100001001101001000101011101000010001111011110110101011011111010010011112211221221121212112222111112212221122121222111122212211112121112222121111111111111111111", "positions_angstrom": [[2.121, 7.28, 5.259], [6.411, 8.428, 9.984], [10.264, 1.556, 7.994], [7.669, 2.853, 15.417], [2.691, 8.242, 7.748], [8.355, 8.876, 6.813], [4.831, 10.38, 6.142], [0.05, 10.174, 6.033], [5.1, 1.03, 11.29], [6.27, 8.581, 8.381], [0.687, 0.964, 6.77], [8.823, 0.365, 12.338], [1.144, 2.563, 10.131], [10.127, 7.461, 5.63], [8.621, 9.275, 12.011], [0.096, 8.623, 8.046], [5.405, 4.219, 6.409], [5.424, 5.677, 10.273], [1.073, 3.748, 7.599], [0.381, 2.865, 8.753], [3.674, 9.359, 5.564], [8.85, 1.868, 15.943], [3.021, 3.514, 5.736], [7.729, 9.097, 10.657], [0.8, 4.905, 5.275], [2.718, 8.482, 16.633], [6.832, 5.069, 13.519], [1.269, 1.783, 15.156], [0.868, 6.426, 5.842], [6.052, 4.36, 11.006], [1.425, 3.586, 6.023], [3.498, 0.993, 8.365], [4.831, 1.484, 5.668], [4.603, 10.494, 7.735], [8.484, 3.633, 12.135], [6.742, 6.724, 6.652], [9.913, 8.779, 6.583], [4.023, 2.496, 7.967], [3.142, 0.46, 9.832], [3.06, 5.114, 13.318], [10.157, 5.956, 11.691], [5.151, 0.386, 13.777], [6.857, 8.356, 6.895], [4.061, 6.121, 11.106], [10.124, 8.61, 11.786], [9.655, 3.806, 9.284], [6.484, 6.89, 10.462], [1.055, 6.288, 7.461], [3.314, 6.538, 12.534], [6.919, 3.976, 12.35], [1.317, 7.613, 8.351], [0.534, 7.251, 11.411], [0.813, 2.128, 5.62], [1.329, 1.183, 16.63], [2.126, 0.716, 7.513], [4.136, 9.111, 16.104], [5.005, 1.525, 16.367], [6.137, 9.443, 5.899], [4.081, 7.616, 13.477], [1.226, 7.365, 9.935], [4.11, 10.283, 10.953], [1.024, 3.443, 12.665], [1.844, 7.237, 12.368], [5.452, 5.758, 7.022], [4.926, 1.664, 12.769], [3.242, 7.932, 6.231], [4.287, 6.706, 6.415], [5.02, 9.042, 10.538], [4.372, 2.923, 6.424], [5.309, 5.519, 8.629], [2.443, 3.619, 13.398], [7.792, 8.873, 13.39], [9.805, 4.701, 18.011], [8.094, 5.995, 17.84], [2.672, 3.384, 21.72], [4.422, 4.798, 22.206], [4.312, 5.625, 17.978], [9.563, 3.374, 19.563], [4.422, 10.045, 22.219], [6.176, 5.91, 21.926], [6.055, 8.201, 19.512], [9.671, 3.38, 21.724], [0.922, 4.796, 22.206], [4.563, 0.302, 17.855], [3.068, 1.425, 18.824], [2.672, 0.658, 21.923], [9.75, 8.463, 19.583], [4.421, 8.671, 23.691], [1.074, 0.548, 18.464], [7.918, 3.423, 23.679], [5.809, 3.373, 16.327], [4.904, 5.13, 16.055], [9.673, 2.129, 23.308], [2.671, 8.632, 21.736], [4.419, 3.426, 23.677], [0.923, 10.044, 22.219], [3.6, 2.567, 12.863], [8.004, 7.363, 19.457], [10.167, 2.311, 15.06], [0.914, 5.899, 18.436], [6.333, 9.592, 18.008], [7.924, 4.796, 22.209], [0.922, 6.23, 23.737], [8.255, 6.469, 15.926], [4.423, 0.987, 23.736], [6.169, 3.386, 21.722], [6.17, 8.633, 21.736], [0.894, 4.601, 20.082], [7.919, 4.639, 20.075], [0.923, 0.986, 23.738], [0.925, 3.424, 23.677], [0.941, 9.83, 20.11], [2.672, 7.377, 23.315], [5.96, 1.45, 18.865], [7.928, 6.23, 23.74], [9.672, 0.653, 21.928], [6.174, 0.658, 21.926], [1.004, 7.291, 19.824], [2.652, 6.995, 17.348], [4.275, 7.118, 19.518], [4.484, 9.679, 19.934], [9.674, 5.908, 21.922], [9.67, 8.629, 21.735], [4.422, 6.231, 23.735], [6.282, 3.358, 19.558], [7.921, 10.043, 22.221], [6.173, 2.134, 23.307], [9.728, 9.946, 18.132], [2.677, 3.266, 19.559], [6.111, 6.685, 17.945], [0.744, 2.199, 19.492], [2.673, 2.134, 23.305], [7.127, 4.085, 17.743], [2.671, 5.91, 21.921], [1.698, 0.636, 14.107], [2.16, 3.15, 14.955], [7.806, 0.52, 18.617], [7.923, 0.985, 23.741], [9.674, 7.376, 23.315], [0.922, 8.671, 23.691], [6.174, 7.379, 23.317], [4.42, 4.444, 20.125], [7.918, 8.67, 23.693], [9.969, 7.261, 17.817], [2.445, 4.602, 18.074], [8.373, 0.352, 15.51], [9.673, 8.66, 15.791], [6.299, 2.523, 12.987], [2.502, 9.504, 17.938], [9.058, 1.906, 17.55], [8.001, 9.788, 20.128], [0.976, 0.823, 11.742], [8.061, 2.075, 19.891], [1.698, 8.633, 15.408], [6.069, 6.946, 14.779], [7.345, 0.41, 13.761], [4.757, 3.565, 18.065], [2.766, 8.423, 19.773], [9.191, 4.692, 14.27], [10.181, 4.021, 11.106], [3.067, 9.944, 12.118], [3.258, 9.541, 14.078]]}, "structure_after_r2SCAN": {"cell_angstrom": [10.5, 10.5, 29.0], "elements": "O Si O O O O Si O O O Si O O O Si O O Si O Si O Si O O O Si O Si Si O Si Si O O O O Si O O O O O Si O O O O O Si Si Si Si O O O O O O O O Si O O Si Si Si O O Si O Si O O Hf O Hf Hf Hf Hf O Hf O Hf Hf O O Hf O Hf O Hf O Hf O O Hf O O O Hf O Hf O O O O O O O O O O Hf O O O O O O O O O O O Hf Hf Hf O Hf O O Hf O O O O Hf O Hf O Hf O O O O O Sr O O O O Sr O O Sr Sc O Sc Sr Sc O Sc", "tags": "010100001001101001000101011101000010001111011110110101011011111010010011112211221221121212112222111112212221122121222111122212211112121112222121111111111111111111", "positions_angstrom": [[2.121, 7.28, 5.259], [6.613, 8.477, 9.957], [10.264, 1.556, 7.994], [8.307, 2.799, 15.171], [2.691, 8.242, 7.748], [8.355, 8.876, 6.813], [4.831, 10.38, 6.142], [0.05, 10.174, 6.033], [5.331, 1.16, 11.124], [6.27, 8.581, 8.381], [0.687, 0.964, 6.77], [9.077, 0.469, 12.264], [1.226, 2.558, 10.086], [10.127, 7.461, 5.63], [8.826, 9.384, 11.947], [0.096, 8.623, 8.046], [5.405, 4.219, 6.409], [5.628, 5.725, 10.234], [1.073, 3.748, 7.599], [0.381, 2.865, 8.753], [3.674, 9.359, 5.564], [9.508, 1.87, 15.764], [3.021, 3.514, 5.736], [7.976, 9.141, 10.569], [0.8, 4.905, 5.275], [3.608, 8.536, 16.549], [7.267, 5.135, 13.497], [1.899, 1.87, 15.083], [0.868, 6.426, 5.842], [6.34, 4.46, 10.998], [1.425, 3.586, 6.023], [3.498, 0.993, 8.365], [4.831, 1.484, 5.668], [4.603, 10.494, 7.735], [8.841, 3.7, 12.063], [6.742, 6.724, 6.652], [9.913, 8.779, 6.583], [4.023, 2.496, 7.967], [3.251, 0.472, 9.851], [3.398, 5.301, 13.332], [10.458, 6.032, 11.854], [5.495, 0.534, 13.626], [6.857, 8.356, 6.895], [4.289, 6.197, 11.061], [10.347, 8.692, 11.825], [9.748, 3.867, 9.332], [6.714, 6.924, 10.373], [1.055, 6.288, 7.461], [3.64, 6.689, 12.497], [7.288, 4.077, 12.293], [1.317, 7.613, 8.351], [0.777, 7.343, 11.472], [0.813, 2.128, 5.62], [2.08, 1.308, 16.555], [2.126, 0.716, 7.513], [5.002, 9.102, 15.926], [5.876, 1.556, 16.23], [6.137, 9.443, 5.899], [4.508, 7.731, 13.372], [1.296, 7.36, 9.932], [4.353, 10.374, 10.903], [1.429, 3.595, 12.606], [2.161, 7.399, 12.326], [5.452, 5.758, 7.022], [5.282, 1.802, 12.606], [3.242, 7.932, 6.231], [4.287, 6.706, 6.415], [5.28, 9.119, 10.596], [4.372, 2.923, 6.424], [5.309, 5.519, 8.629], [2.864, 3.778, 13.304], [7.967, 9.03, 13.305], [10.687, 4.758, 17.896], [8.971, 6.064, 17.709], [3.619, 3.425, 21.591], [5.369, 4.839, 22.077], [5.21, 5.694, 17.94], [10.483, 3.437, 19.453], [5.368, 10.086, 22.09], [7.123, 5.951, 21.796], [6.992, 8.264, 19.407], [10.618, 3.421, 21.595], [1.868, 4.836, 22.077], [5.484, 0.348, 17.74], [3.984, 1.482, 18.7], [3.618, 0.699, 21.794], [10.668, 8.518, 19.453], [5.368, 8.712, 23.562], [2.022, 0.598, 18.368], [8.865, 3.464, 23.549], [6.571, 3.47, 16.186], [5.681, 5.243, 16.007], [10.62, 2.17, 23.179], [3.618, 8.673, 21.607], [5.365, 3.467, 23.548], [1.87, 10.084, 22.09], [4.007, 2.78, 12.672], [8.932, 7.408, 19.341], [10.814, 2.35, 14.919], [1.807, 5.949, 18.307], [7.248, 9.642, 17.873], [8.871, 4.837, 22.08], [1.868, 6.271, 23.608], [9.03, 6.573, 15.797], [5.369, 1.028, 23.607], [7.116, 3.426, 21.593], [7.116, 8.674, 21.607], [1.815, 4.659, 19.957], [8.831, 4.683, 19.924], [1.869, 1.027, 23.608], [1.872, 3.465, 23.547], [1.879, 9.869, 19.991], [3.619, 7.418, 23.186], [6.867, 1.508, 18.736], [8.874, 6.27, 23.61], [10.618, 0.694, 21.799], [7.121, 0.699, 21.796], [1.914, 7.342, 19.691], [3.561, 7.08, 17.309], [5.21, 7.184, 19.474], [5.42, 9.742, 19.819], [10.62, 5.949, 21.792], [10.617, 8.67, 21.605], [5.369, 6.272, 23.606], [7.207, 3.405, 19.413], [8.867, 10.084, 22.092], [7.119, 2.175, 23.177], [10.646, 10.032, 18.026], [3.606, 3.321, 19.422], [7.007, 6.762, 17.872], [1.656, 2.264, 19.339], [3.62, 2.175, 23.176], [7.96, 4.172, 17.554], [3.618, 5.951, 21.792], [2.245, 0.701, 14.045], [2.734, 3.253, 14.855], [8.705, 0.57, 18.496], [8.869, 1.025, 23.612], [10.62, 7.417, 23.186], [1.869, 8.712, 23.562], [7.121, 7.42, 23.188], [5.358, 4.518, 19.996], [8.864, 8.711, 23.563], [10.856, 7.322, 17.679], [3.35, 4.666, 17.967], [9.039, 0.35, 15.374], [10.479, 8.746, 15.709], [6.671, 2.611, 12.88], [3.476, 9.598, 17.829], [9.756, 1.973, 17.346], [8.918, 9.821, 20.005], [1.258, 0.874, 11.77], [8.987, 2.127, 19.764], [2.473, 8.723, 15.435], [6.641, 7.147, 14.677], [7.715, 0.589, 13.787], [5.617, 3.59, 17.964], [3.696, 8.465, 19.649], [9.716, 4.81, 14.122], [10.509, 4.122, 11.071], [3.364, 10.021, 12.096], [3.817, 9.658, 13.987]]}, "run_times": ["melt and quench of 2 cells with the learned potential PET-MAD, 64 runs (162 atoms): 1,805 to 4,701 s each on 4 vCPUs (AMD EPYC, Intel Xeon).", "r²SCAN relaxation, 128 runs (162 atoms): 118 to 1,779 s each on 16 vCPUs (AMD EPYC, Intel Xeon).", "HSE06 single point, 4 runs (162 atoms): 430 to 992 s each on 16 vCPUs (AMD EPYC, Intel Xeon)."]}